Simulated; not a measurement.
{"formula": "CaGa2O4", "space_group": "Pna2_1", "property": "the electronic and static permittivities, Born charges and optical vibrations at Γ", "method": {"name": "the dielectric response, starting from the crystal as relaxed in PBE0", "program": "our DFT code", "run_in": "PBE0", "by_quantity": ["birefringence: PBE0, of the electrons alone, at long wavelengths; in size", "refractive index: PBE0, of the electrons alone, at long wavelengths"], "in_general": "Perturbation theory gives the electronic permittivity and, except in most magnets, the Born charges. Where it can't take the ground state's functional, another stands in. Harmonic vibrations give the ions' part. Against measurements, r²SCAN's electronic permittivity was typically 5% off (HSE06's 2%), at worst 31% high or 66% low, and the top frequency 3%. Across 120 crystals, r²SCAN's static permittivity was typically 4% off below 20, and 21% above. Our DFT code gives the electrons' response and force constants. A repeat uses VASP. Our own scripts take slopes where runs give only forces or Berry phases, impose symmetry and sum rules, find the modes, and apply Gonze and Lee's formulas.", "caveats": ["Our DFT code calculated the response to a field and the vibrations at Γ by perturbation theory in PBE0, for the relaxed crystal. The force constants come from a coarser k-mesh than usual, and are corrected by the change that r²SCAN shows between the two. The field's k-mesh was a little too coarse. So the response is corrected by two thirds of the change that r²SCAN shows from that mesh to a converged one, since HSE06's electronic permittivity changed by about that share in our tests.", "Those differ slightly, which adds to the error of any difference between the runs, and can by itself fail a check."]}, "structure": {"cell": {"a": 10.332, "b": 7.776, "c": 9.169}, "sites": [["Ca", "4a", 0.1129, 0.0072, 0], ["Ca", "4a", 0.1816, 0.4969, 0.0468], ["Ga", "4a", 0.0953, 0.6835, 0.6691], ["Ga", "4a", 0.1144, 0.2846, 0.6698], ["Ga", "4a", 0.1311, 0.692, 0.3425], ["Ga", "4a", 0.1508, 0.2416, 0.3432], ["O", "4a", 0.0304, 0.4773, 0.6066], ["O", "4a", 0.0394, 0.2381, 0.8478], ["O", "4a", 0.0455, 0.1759, 0.1927], ["O", "4a", 0.09, 0.1373, 0.5124], ["O", "4a", 0.1834, 0.653, 0.839], ["O", "4a", 0.1976, 0.4707, 0.3192], ["O", "4a", 0.206, 0.7471, 0.52], ["O", "4a", 0.2059, 0.7917, 0.1763]], "relaxed_in": "PBE0", "starting_structure": "a measured one from the Crystallography Open Database"}, "values": {"electronic_permittivity": 3.11, "static_permittivity": 11.0, "refractive_index": 1.762, "birefringence": 0.04, "lowest_optical_vibration_at_Γ_in_cm⁻¹": 58, "highest_vibration_at_Γ_without_the_longitudinal_shift_in_cm⁻¹": 770, "highest_vibration_at_Γ_with_the_longitudinal_shift_in_cm⁻¹": 799}, "notes_on_the_results": {"notes": ["Our DFT code calculated the response to a field and the vibrations at Γ by perturbation theory in PBE0, for the relaxed crystal. The force constants come from a coarser k-mesh than usual, and are corrected by the change that r²SCAN shows between the two. The field's k-mesh was a little too coarse. So the response is corrected by two thirds of the change that r²SCAN shows from that mesh to a converged one, since HSE06's electronic permittivity changed by about that share in our tests. Uncorrected, its mean is 3.09.", "Electronic permittivity ε∞, with the ions held: 3.14 along a, 3.02 along b and 3.16 along c, with a mean of 3.11. Well below the gap and above the vibrations, the mean gives a refractive index of 1.762, and the birefringence is 0.040.", "Born charges in e, as means over directions, with their range over an element's sites: Ca +2.37 to +2.48, Ga +2.64 to +2.78, O −1.99 to −1.92.", "Static permittivity, with the ions free and the cell held: 10.3 along a, 11.9 along b and 10.9 along c, with a mean of 11.0. Of the 7.90 that the ions add to the mean, 0.85 comes from the vibration at 104 cm⁻¹ (kinetic energy 34% O, 34% Ca and 32% Ga). The lowest vibration that adds 0.1 or more is at 58 cm⁻¹ (55% Ga, 28% O and 18% Ca), and adds 0.13. The polar vibrations' mean frequency, weighted by what each adds and taken over inverse squares, is 150 cm⁻¹.", "Optical vibrations at Γ, without the longitudinal shift, run from 58 to 770 cm⁻¹, and number 165. The lowest one's kinetic energy is 55% Ga, 28% O and 18% Ca, and the highest one's 94% O. With the field that a long polar wave brings, the highest frequency in any direction is 799 cm⁻¹."]}, "run_times": {"this_calculation": ["Our DFT code, PBE0 DFPT Γ-point phonons with their ground state (56 atoms, 8 k-points): 5.2 h on 32 vCPUs (Intel Xeon).", "Our DFT code, r²SCAN DFPT Γ-point phonons with their ground state, 2 runs (56 atoms): 3.1 min (8 k-points) and 9.8 min (3×3×3 k-mesh) on 16 vCPUs (AMD EPYC).", "Our DFT code, PBE0 single point (56 atoms, 4 k-points): 24 s on 16 vCPUs (AMD EPYC).", "Our DFT code, PBE0 DFPT permittivity and Born charges with their ground state (56 atoms, 4 k-points): 14 min on 32 vCPUs (Intel Xeon).", "Our DFT code, r²SCAN DFPT permittivity and Born charges with their ground state (56 atoms, 4 k-points): 4.0 min on 16 vCPUs (AMD EPYC).", "Our DFT code, r²SCAN DFPT permittivity and Born charges with their ground state (56 atoms, 3×3×3 k-mesh, further k-points of its own for the field's response): 59 s on 16 vCPUs (AMD EPYC).", "Together these used 178 vCPU-hours."]}}